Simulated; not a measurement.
{"formula": "CuP2", "space_group": "Pna2_1", "property": "Bader charges", "method": {"name": "r²SCAN, with Bader's analysis of the density", "program": "our DFT code", "known_error": "In our tests on over 100 crystals, our DFT code's and VASP's mean charges of an element differed by 0.01 e in the median, and by about 0.3 e at most, in perchlorates, where our DFT code's match a calculation with all the electrons."}, "notes": ["A Bader charge is not an oxidation state: in a salt it's usually smaller, and in an alloy it also counts how the atoms share the space.", "Our own script averages the atoms' charges, and gives any maximum of the density on a bond between two like atoms of a non-metal or metalloid to those atoms.", "Electrons between the atoms, as in an electride, count as an atom's unless the density has a maximum there."], "values": {"mean_charges_e": {"Cu": 0.31, "P": -0.16}, "mean_basin_volumes_Å3": {"Cu": 14.4, "P": 19.4}}, "structure": {"cell": {"a": 8.258, "b": 5.155, "c": 5.002}, "sites": [["Cu", "4a", 0.1457, 0.0791, 0], ["P", "4a", 0.0006, 0.2675, 0.3357], ["P", "4a", 0.1338, 0.395, 0.6891]], "relaxed_in": "r²SCAN", "starting_structure": "a calculated one from the Open Quantum Materials Database"}, "ground_state": {"method": "r²SCAN", "program": "our DFT code", "energy_above_hull_meV_per_atom": 92, "magnetic_order": "none"}, "notes_on_the_results": {"notes": ["The remaining notes are on the crystal's structure and ground state.", "The crystal lies 92 meV per atom above another structure of this formula, a measured one (COD 1541349) in space group P2_1/c."]}, "run_times": {"this_property": ["Our DFT code, r²SCAN single point with Bader charges (12 atoms, 392 k-points): 61 s on 4 vCPUs (Intel Xeon)."]}}